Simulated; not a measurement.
{"formula": "Rb2NaRh3F12", "space_group": "R-3m", "property": "effective masses", "method": {"name": "r²SCAN without spin–orbit coupling or phonons, as the bare bands' conductivity masses, averaged over each edge's carriers at 300 K", "program": "The DFT code and BoltzTraP2 26.3.1"}, "notes": ["A carrier's mass is the harmonic mean over directions.", "The distance to the next band is the least at one k-point, among the states within 0.1 eV of the edge.", "Values are capped at 50 mₑ. A heavier mass is only rough, and the interpolation's noise can make it far too light.", "Coordinates of k are in the reciprocal axes of the conventional cell.", "The remaining notes are on the crystal's structure and ground state.", "In our tests on compounds of Rh, Ir, Pd, Pt or Au with oxygen or a halogen, the gap in r²SCAN was typically 30 to 50% narrower than HSE06's, which may itself be too wide."], "caution": "Some of these results are doubtful; see the notes after them.", "structure": {"cell": {"a": 7.334, "c": 18.503}, "sites": [["Rb", "6c", 0, 0, 0.3686], ["Na", "3a", 0, 0, 0], ["Rh", "9d", 0.5, 0, 0.5], ["F", "18h", 0.1383, 0.8617, 0.1816], ["F", "18h", 0.153, 0.847, 0.9389]], "relaxed_in": "r²SCAN", "starting_structure": "a calculated one from the Alexandria database"}, "values": {"electron_mass_mₑ": 4.9, "electron_masses_by_direction_mₑ": {"in the ab plane": 3.2, "along c": "over 50"}, "electron_density_of_states_mass_mₑ": 14, "effective_density_of_conduction_states_at_300_K_per_cm3": 1.3e+21, "conduction_bottom_at": "zone-boundary point k = (0, 0, 1.5)", "distance_to_the_next_conduction_band_eV": 0.0, "hole_mass_mₑ": 8.7, "hole_masses_by_direction_mₑ": {"in the ab plane": 6.4, "along c": 29}, "hole_density_of_states_mass_mₑ": 19, "effective_density_of_valence_states_at_300_K_per_cm3": 2e+21, "valence_top_at": "zone-boundary point k = (0, 0, 1.5)", "distance_to_the_next_valence_band_eV": 0.0}, "ground_state": {"method": "r²SCAN", "program": "dft", "energy_above_hull_meV_per_atom": 31, "magnetic_order": "none"}, "notes_on_the_results": {"notes": ["Electrons, whose edge lies at the zone-boundary point k = (0, 0, 1.5): 3.24 mₑ in the ab plane and 2700 along c, with a harmonic mean of 4.86. Their density-of-states mass, with all bands and valleys, is 14.0 mₑ. Two bands meet at the edge, to within 5 meV.", "Two bands meet at the valence top, to within 5 meV.", "With spin–orbit coupling the conduction bottom is at Γ, so the electrons' masses may differ from these.", "The gap of these bands, 1.57 eV, is well under HSE06's with spin–orbit coupling, 3.23, but HSE06 can overstate the gaps of such compounds, so either may be the nearer."], "on_the_method": {"known_error": "We have no test on bands as narrow as its electrons' and holes', whose masses depend strongly on the functional, and whose real carriers often hop as small polarons."}}, "run_times": {"this_property": ["r²SCAN single point with band energies, 2 runs (18 atoms, 3×3×3 k-mesh): 11 s (bands at 1 k-point) and 14 s (bands at 32 k-points) on 4 vCPUs (Intel Xeon).", "r²SCAN single point with band energies, 4 runs (18 atoms, 3×3×3 k-mesh): from 12 s (bands at 268 k-points) to 31 s (bands at 320 k-points) on 16 vCPUs (Intel Xeon), summing to 79 s.", "BoltzTraP2, band interpolation and Boltzmann transport (18 atoms, 8 bands, 457 irreducible k-points): 6 s on 4 vCPUs (AMD EPYC).", "Together these used 23 vCPU-minutes."]}}